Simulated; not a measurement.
{"material": "YSb on AlN(000-1)", "family": "contacts to nitride semiconductors", "design": {"semiconductor": "AlN", "face": "(000-1)", "contact": "YSb"}, "name": "YSb on AlN(000-1)", "semiconductor": "AlN", "semiconductor_face": "(000-1)", "contact": "YSb", "contact_structure": "rock salt", "contact_space_group": "Fm-3m", "spin": "none, so any magnetic order is left out", "terminating_element": null, "segregated_element": null, "method": "Periodic cells of alternating semiconductor and contact, each with two interfaces and its own orientation of the contact, which takes the strain. The learned potential PET-MAD chose each cell's endings and arrangement. Our DFT code then relaxed all but the semiconductor's middle in r²SCAN (PAW, 480 eV). A barrier joins r²SCAN's Fermi level to the bulk's HSE06 band edges through the electrostatic potential in that middle, with spin–orbit coupling in the valence edge. It is the named face's, and the interface energy is the mean of that face's and the opposite one's. The interface energy is against the bulk semiconductor and the strained contact, whose strain energy is the learned potential's, at the chemical potentials given, which are in the middle of any range that is left free, and against the pure element for any added atoms. That with no reservoir has each cell at the potentials that favour it least, of those that the two crystals allow. A relaxation has settled once its forces are under 0.12 eV/Å and the next step promises under 0.03 eV, or once they are under 0.35 eV/Å and two steps have gained under 0.03 eV.", "check_against_measurements": {"summary": "This method failed its comparison with measurements on such contacts. Against published electron barriers of 13 contacts on GaN and AlN, it was 1.16 eV off (root mean square), though studies of n-type and p-type layers differ by more than that among themselves. Within one study, the difference between two contacts was 1.00 eV off, which is worse than the 0.42 eV of predicting none. AlGaN₂, BN, most compounds and interface energies are unchecked. That comparison came before the search was made to favour stoichiometric faces, and a rerun of most of its cases was still worse than predicting none. The calculated gaps of GaN and AlN are 3.15 and 5.61 eV, against a measured 3.43 (Liu et al., MRS Proceedings) and 6.02 (Physical Review B 82, 075208, 2010). So these values are this method's, and aren't known to be a real contact's.", "properties": {}}, "notes": ["on this polar face the barrier is rough, as the potential's slope in the semiconductor's middle is followed in a straight line to the face", "every interface is clean and at 0 K; the search lets the outer 3 to 4 Å of each crystal mix, which for a reactive metal can take up most or all of the contact, as that may be only 11 Å thick", "the search is short and can miss the lowest arrangement, and the barriers have no image lowering or band bending", "the k-mesh is shifted to leave out the zone's centre, so states at a band's very edge aren't sampled; a negative barrier means that the Fermi level lies in the band, and its size is rough", "VASP supplied the band edges' small steps from the k-mesh to the true extrema, and the spin–orbit shift", "in choosing the cells, any more or less N than a stoichiometric face has was priced at whichever end of the semiconductor's range of chemical potentials favours it least", "the search could add or remove outer atoms, so the element that meets the contact needn't be the one that usually ends this face"], "electron_barrier_eV": 1.95, "hole_barrier_eV": 3.66, "hse06_band_gap_eV": 5.61, "interface_energy_J_per_m2": 1.66, "interface_energy_with_no_reservoir_J_per_m2": 1.74, "values_are": "means over the cells", "cells_without_a_result": 0, "barrier_standard_error_eV": 0.19, "barrier_standard_error_is": "from the 0.27 eV by which such a contact's cells usually scatter", "chemical_potentials_against_the_elements_eV": {"Al": -1.63, "N": -1.63, "Y": -1.42, "Sb": -1.42}, "cells": [{"contact_face": "(111)", "contact_strains_percent": [6.1, 6.1], "area_angstrom2": 75.2, "formula": "Al81N81Sb16Y17", "electron_barrier_eV": 1.76, "hole_barrier_eV": 3.84, "interface_energy_J_per_m2": 1.62, "rough_electron_barrier_at_the_opposite_face_eV": 1.78, "k_mesh": [4, 4, 1], "largest_force_eV_per_angstrom": 0.077, "relaxation_settled": true, "thickest_mixed_layer_angstrom": 0.0, "contact_atoms": 33, "contact_atoms_over_3.6_angstrom_from_the_semiconductors": 23, "structure_from_the_learned_potential": {"lattice_angstrom": [[9.318, 0.0, 0.0], [4.659, 8.069, 0.0], [-0.817, 1.82, 36.792]], "species": ["Y", "Y", "Y", "Y", "Sb", "Sb", "Sb", "Sb", "Al", "Al", "Al", "Al", "Al", "Al", "Al", "Al", "N", "N", "N", "N", "N", "N", "Al", "N", "N", "N", "Al", "Al", "Al", "Al", "Al", "Al", "Al", "Al", "Al", "N", "N", "N", "N", "N", "N", "N", "N", "N", "Al", "Al", "Al", "Al", "Al", "Al", "Al", "Al", "Al", "N", "N", "N", "N", "N", "N", "N", "N", "N", "Al", "Al", "Al", "Al", "Al", "Al", "Al", "Al", "Al", "N", "N", "N", "N", "N", "N", "N", "N", "N", "Al", "Al", "Al", "Al", "Al", "Al", "Al", "Al", "Al", "N", "N", "N", "N", "N", "N", "N", "N", "N", "Al", "Al", "Al", "Al", "Al", "Al", "Al", "Al", "Al", "N", "N", "N", "N", "N", "N", "N", "N", "N", "Al", "Al", "Al", "Al", "Al", "Al", "Al", "Al", "Al", "N", "N", "N", "N", "N", "N", "N", "N", "N", "Al", "Al", "Al", "Al", "Al", "Al", "Al", "Al", "Al", "N", "N", "N", "N", "N", "N", "N", "N", "N", "Al", "Al", "Al", "Al", "Al", "Al", "Al", "Al", "Al", "N", "N", "N", "N", "N", "N", "N", "N", "N", "Y", "Y", "Y", "Y", "Y", "Sb", "Sb", "Sb", "Sb", "Y", "Y", "Y", "Y", "Sb", "Sb", "Sb", "Sb", "Y", "Y", "Y", "Y", "Sb", "Sb", "Sb", "Sb"], "cartesian_positions_angstrom": [[1.549, 2.682, -14.411], [6.216, 2.615, -14.195], [8.598, 6.754, -14.188], [13.138, 6.756, -14.196], [6.207, 5.375, -12.926], [3.731, 1.428, -12.603], [10.867, 5.2, -12.604], [8.689, 1.426, -12.602], [10.872, 2.691, -10.344], [6.214, 5.38, -10.329], [4.642, 2.632, -10.279], [7.784, 2.631, -10.278], [12.366, 5.393, -10.279], [9.379, 5.393, -10.279], [9.278, 0.045, -10.279], [3.149, 0.046, -10.279], [7.799, 6.295, -9.745], [6.213, 3.548, -9.744], [4.627, 6.295, -9.745], [1.554, 0.896, -9.711], [9.317, 3.587, -9.711], [3.108, 3.587, -9.711], [6.213, 0.001, -9.587], [7.781, 0.905, -9.521], [10.873, 6.261, -9.524], [4.646, 0.905, -9.522], [6.212, 3.582, -7.786], [7.769, 6.278, -7.787], [4.656, 6.278, -7.786], [9.317, 3.587, -7.77], [3.108, 3.587, -7.77], [1.554, 0.895, -7.77], [7.823, 0.93, -7.628], [10.872, 6.21, -7.63], [4.603, 0.93, -7.629], [6.213, 5.379, -7.234], [10.872, 8.068, -7.221], [10.872, 2.689, -7.202], [7.766, 2.722, -7.163], [4.688, 8.053, -7.163], [3.134, 5.363, -7.163], [7.738, 8.054, -7.164], [9.291, 5.363, -7.164], [4.659, 2.721, -7.163], [0.018, -0.011, -5.25], [10.872, 2.69, -5.27], [12.442, 5.37, -5.251], [7.749, 8.059, -5.251], [4.66, 2.709, -5.25], [6.213, 5.38, -5.289], [10.872, 8.069, -5.254], [7.765, 2.709, -5.25], [9.302, 5.37, -5.251], [7.767, 0.897, -4.712], [9.322, 3.583, -4.685], [10.871, 6.273, -4.712], [1.553, 0.902, -4.684], [3.102, 3.583, -4.685], [4.667, 6.271, -4.688], [4.657, 0.897, -4.712], [6.212, 3.596, -4.688], [7.757, 6.271, -4.688], [7.765, 0.897, -2.781], [9.318, 3.586, -2.781], [10.871, 6.276, -2.781], [1.553, 0.897, -2.781], [3.106, 3.586, -2.781], [4.659, 6.276, -2.781], [4.659, 0.897, -2.781], [6.212, 3.586, -2.781], [7.765, 6.276, -2.781], [0.0, 0.0, -2.193], [10.871, 2.69, -2.193], [12.424, 5.38, -2.193], [7.765, 8.069, -2.193], [4.659, 2.69, -2.193], [6.212, 5.38, -2.193], [10.871, 8.069, -2.193], [7.765, 2.69, -2.193], [9.318, 5.38, -2.193], [0.0, 0.0, -0.294], [10.871, 2.69, -0.294], [12.424, 5.38, -0.294], [7.765, 8.069, -0.294], [4.659, 2.69, -0.294], [6.212, 5.38, -0.294], [10.871, 8.069, -0.294], [7.765, 2.69, -0.294], [9.318, 5.38, -0.294], [7.765, 0.897, 0.294], [9.318, 3.586, 0.294], [10.871, 6.276, 0.294], [1.553, 0.897, 0.294], [3.106, 3.586, 0.294], [4.659, 6.276, 0.294], [4.659, 0.897, 0.294], [6.212, 3.586, 0.294], [7.765, 6.276, 0.294], [7.765, 0.897, 2.193], [9.318, 3.586, 2.193], [10.871, 6.276, 2.193], [1.553, 0.897, 2.193], [3.106, 3.586, 2.193], [4.659, 6.276, 2.193], [4.659, 0.897, 2.193], [6.212, 3.586, 2.193], [7.765, 6.276, 2.193], [0.0, 0.0, 2.781], [10.871, 2.69, 2.781], [12.424, 5.38, 2.781], [7.765, 8.069, 2.781], [4.659, 2.69, 2.781], [6.212, 5.38, 2.781], [10.871, 8.069, 2.781], [7.765, 2.69, 2.781], [9.318, 5.38, 2.781], [-0.003, 0.002, 4.668], [10.869, 2.69, 4.666], [12.425, 5.381, 4.672], [7.765, 8.073, 4.668], [4.662, 2.691, 4.666], [6.211, 5.376, 4.666], [10.876, 8.072, 4.668], [7.766, 2.686, 4.672], [9.32, 5.375, 4.666], [7.765, 0.899, 5.315], [9.315, 3.579, 5.3], [10.866, 6.281, 5.28], [1.545, 0.899, 5.282], [3.105, 3.581, 5.28], [4.664, 6.281, 5.282], [4.667, 0.899, 5.28], [6.215, 3.58, 5.298], [7.764, 6.274, 5.261], [7.763, 6.268, 7.122], [4.678, 0.908, 7.149], [1.533, 0.909, 7.153], [10.866, 6.277, 7.154], [3.105, 3.587, 7.155], [4.663, 6.278, 7.158], [6.214, 3.575, 7.179], [9.317, 3.573, 7.181], [7.766, 0.902, 7.203], [3.106, 0.009, 7.711], [12.422, 5.387, 7.736], [9.301, 5.372, 7.769], [6.228, 5.372, 7.772], [4.651, 2.686, 7.808], [6.214, -0.002, 7.826], [1.562, 2.686, 7.819], [9.317, -0.0, 7.832], [7.765, 2.695, 7.87], [3.111, 0.04, 9.53], [12.421, 5.396, 9.593], [9.263, 5.396, 9.622], [6.264, 5.396, 9.629], [4.587, 2.711, 9.681], [10.865, 7.98, 9.699], [1.634, 2.714, 9.697], [4.669, 7.981, 9.709], [7.761, 2.745, 9.757], [10.848, 6.196, 10.281], [4.676, 6.194, 10.28], [7.765, 6.347, 10.303], [3.115, 3.695, 10.355], [4.636, 0.874, 10.381], [1.578, 0.871, 10.399], [6.139, 3.569, 10.431], [9.386, 3.57, 10.44], [7.762, 0.922, 10.509], [9.464, 1.609, 12.076], [6.041, 1.569, 12.076], [4.885, 4.785, 12.072], [10.575, 4.834, 12.099], [7.714, 7.688, 12.224], [3.053, 2.832, 13.742], [7.724, 3.33, 13.943], [5.316, 7.207, 14.0], [10.112, 7.224, 14.016], [12.385, 5.839, 15.743], [10.07, 1.81, 15.808], [7.712, 5.864, 15.761], [5.37, 1.828, 15.805], [5.376, 4.516, 17.363], [3.063, 0.474, 17.405], [10.061, 4.514, 17.331], [7.717, 0.454, 17.362], [10.061, 7.182, 19.128], [7.733, 3.149, 19.113], [5.386, 7.195, 19.156], [3.052, 3.172, 19.123], [12.387, 5.854, 20.786], [10.048, 1.811, 20.78], [7.714, 5.847, 20.769], [5.392, 1.819, 20.783]]}, "structure_relaxed_in_r2scan": {"lattice_angstrom": [[9.318, 0.0, 0.0], [4.659, 8.069, 0.0], [-0.792, 1.91, 36.748]], "species": ["Y", "Y", "Y", "Y", "Sb", "Sb", "Sb", "Sb", "Al", "Al", "Al", "Al", "Al", "Al", "Al", "Al", "N", "N", "N", "N", "N", "N", "Al", "N", "N", "N", "Al", "Al", "Al", "Al", "Al", "Al", "Al", "Al", "Al", "N", "N", "N", "N", "N", "N", "N", "N", "N", "Al", "Al", "Al", "Al", "Al", "Al", "Al", "Al", "Al", "N", "N", "N", "N", "N", "N", "N", "N", "N", "Al", "Al", "Al", "Al", "Al", "Al", "Al", "Al", "Al", "N", "N", "N", "N", "N", "N", "N", "N", "N", "Al", "Al", "Al", "Al", "Al", "Al", "Al", "Al", "Al", "N", "N", "N", "N", "N", "N", "N", "N", "N", "Al", "Al", "Al", "Al", "Al", "Al", "Al", "Al", "Al", "N", "N", "N", "N", "N", "N", "N", "N", "N", "Al", "Al", "Al", "Al", "Al", "Al", "Al", "Al", "Al", "N", "N", "N", "N", "N", "N", "N", "N", "N", "Al", "Al", "Al", "Al", "Al", "Al", "Al", "Al", "Al", "N", "N", "N", "N", "N", "N", "N", "N", "N", "Al", "Al", "Al", "Al", "Al", "Al", "Al", "Al", "Al", "N", "N", "N", "N", "N", "N", "N", "N", "N", "Y", "Y", "Y", "Y", "Y", "Sb", "Sb", "Sb", "Sb", "Y", "Y", "Y", "Y", "Sb", "Sb", "Sb", "Sb", "Y", "Y", "Y", "Y", "Sb", "Sb", "Sb", "Sb"], "cartesian_positions_angstrom": [[1.536, 2.684, -14.419], [6.195, 2.666, -14.301], [8.534, 6.72, -14.31], [13.169, 6.722, -14.298], [6.202, 5.371, -12.882], [3.75, 1.409, -12.598], [10.859, 5.234, -12.597], [8.654, 1.41, -12.594], [10.87, 2.69, -10.422], [6.213, 5.38, -10.323], [4.634, 2.632, -10.31], [7.788, 2.632, -10.304], [12.361, 5.387, -10.31], [9.38, 5.387, -10.304], [9.28, 0.05, -10.304], [3.143, 0.05, -10.305], [7.8, 6.296, -9.737], [6.211, 3.546, -9.738], [4.624, 6.296, -9.739], [1.553, 0.896, -9.716], [9.317, 3.586, -9.715], [3.106, 3.587, -9.718], [6.213, 0.001, -9.826], [7.763, 0.895, -9.536], [10.871, 6.28, -9.539], [4.662, 0.895, -9.54], [6.211, 3.575, -7.811], [7.774, 6.282, -7.811], [4.65, 6.281, -7.811], [9.32, 3.585, -7.801], [3.103, 3.585, -7.803], [1.553, 0.899, -7.801], [7.79, 0.912, -7.665], [10.871, 6.247, -7.667], [4.634, 0.912, -7.668], [6.212, 5.379, -7.228], [10.871, 8.069, -7.142], [10.871, 2.689, -7.191], [7.767, 2.713, -7.161], [4.68, 8.06, -7.161], [3.124, 5.366, -7.163], [7.744, 8.061, -7.162], [9.299, 5.366, -7.162], [4.656, 2.712, -7.162], [0.014, -0.007, -5.266], [10.871, 2.69, -5.284], [12.436, 5.371, -5.267], [7.752, 8.063, -5.267], [4.658, 2.704, -5.267], [6.212, 5.38, -5.305], [10.87, 8.069, -5.246], [7.765, 2.704, -5.266], [9.306, 5.372, -5.267], [7.77, 0.899, -4.685], [9.322, 3.584, -4.676], [10.871, 6.27, -4.685], [1.553, 0.901, -4.676], [3.102, 3.584, -4.676], [4.666, 6.272, -4.681], [4.653, 0.9, -4.685], [6.212, 3.595, -4.681], [7.758, 6.272, -4.681], [7.765, 0.897, -2.781], [9.318, 3.586, -2.781], [10.871, 6.276, -2.781], [1.553, 0.897, -2.781], [3.106, 3.586, -2.781], [4.659, 6.276, -2.781], [4.659, 0.897, -2.781], [6.212, 3.586, -2.781], [7.765, 6.276, -2.781], [0.0, 0.0, -2.193], [10.871, 2.69, -2.193], [12.424, 5.38, -2.193], [7.765, 8.069, -2.193], [4.659, 2.69, -2.193], [6.212, 5.38, -2.193], [10.871, 8.069, -2.193], [7.765, 2.69, -2.193], [9.318, 5.38, -2.193], [0.0, 0.0, -0.294], [10.871, 2.69, -0.294], [12.424, 5.38, -0.294], [7.765, 8.069, -0.294], [4.659, 2.69, -0.294], [6.212, 5.38, -0.294], [10.871, 8.069, -0.294], [7.765, 2.69, -0.294], [9.318, 5.38, -0.294], [7.765, 0.897, 0.294], [9.318, 3.586, 0.294], [10.871, 6.276, 0.294], [1.553, 0.897, 0.294], [3.106, 3.586, 0.294], [4.659, 6.276, 0.294], [4.659, 0.897, 0.294], [6.212, 3.586, 0.294], [7.765, 6.276, 0.294], [7.765, 0.897, 2.193], [9.318, 3.586, 2.193], [10.871, 6.276, 2.193], [1.553, 0.897, 2.193], [3.106, 3.586, 2.193], [4.659, 6.276, 2.193], [4.659, 0.897, 2.193], [6.212, 3.586, 2.193], [7.765, 6.276, 2.193], [0.0, 0.0, 2.781], [10.871, 2.69, 2.781], [12.424, 5.38, 2.781], [7.765, 8.069, 2.781], [4.659, 2.69, 2.781], [6.212, 5.38, 2.781], [10.871, 8.069, 2.781], [7.765, 2.69, 2.781], [9.318, 5.38, 2.781], [-0.004, 0.0, 4.681], [10.869, 2.691, 4.68], [12.424, 5.381, 4.689], [7.765, 8.072, 4.682], [4.66, 2.691, 4.681], [6.211, 5.376, 4.68], [10.875, 8.07, 4.681], [7.765, 2.687, 4.683], [9.318, 5.376, 4.68], [7.765, 0.899, 5.294], [9.315, 3.581, 5.279], [10.865, 6.28, 5.268], [1.545, 0.898, 5.265], [3.106, 3.583, 5.267], [4.665, 6.28, 5.269], [4.667, 0.898, 5.263], [6.215, 3.582, 5.278], [7.765, 6.275, 5.251], [7.764, 6.268, 7.137], [4.681, 0.904, 7.157], [1.53, 0.904, 7.159], [10.867, 6.277, 7.17], [3.105, 3.588, 7.17], [4.663, 6.277, 7.172], [6.217, 3.576, 7.183], [9.313, 3.575, 7.183], [7.766, 0.899, 7.208], [3.106, 0.01, 7.679], [12.423, 5.39, 7.704], [9.303, 5.371, 7.737], [6.226, 5.371, 7.74], [4.658, 2.684, 7.756], [6.216, -0.003, 7.793], [1.553, 2.684, 7.761], [9.314, -0.003, 7.798], [7.765, 2.692, 7.83], [3.107, 0.032, 9.522], [12.424, 5.383, 9.603], [9.268, 5.392, 9.626], [6.258, 5.389, 9.632], [4.595, 2.716, 9.66], [10.872, 7.986, 9.703], [1.616, 2.714, 9.667], [4.659, 7.985, 9.713], [7.764, 2.742, 9.754], [10.852, 6.197, 10.233], [4.676, 6.193, 10.235], [7.764, 6.35, 10.248], [3.106, 3.659, 10.231], [4.645, 0.883, 10.298], [1.568, 0.881, 10.309], [6.146, 3.576, 10.356], [9.38, 3.58, 10.36], [7.764, 0.916, 10.424], [9.49, 1.619, 12.104], [6.024, 1.606, 12.087], [4.959, 4.866, 12.178], [10.545, 4.891, 12.165], [7.729, 7.786, 12.23], [3.072, 2.801, 13.614], [7.731, 3.45, 13.834], [5.353, 7.288, 14.009], [10.12, 7.295, 14.009], [12.398, 5.94, 15.713], [10.083, 1.93, 15.746], [7.738, 5.936, 15.733], [5.402, 1.933, 15.734], [5.389, 4.594, 17.326], [3.077, 0.572, 17.359], [10.086, 4.597, 17.322], [7.733, 0.556, 17.32], [10.066, 7.292, 19.05], [7.732, 3.234, 19.04], [5.4, 7.289, 19.042], [3.074, 3.249, 19.054], [12.399, 5.944, 20.738], [10.06, 1.896, 20.734], [7.726, 5.936, 20.719], [5.41, 1.903, 20.764]]}}, {"contact_face": "(111)", "contact_strains_percent": [-6.4, -6.4], "area_angstrom2": 58.5, "formula": "Al63N63Sb16Y16", "electron_barrier_eV": 2.13, "hole_barrier_eV": 3.47, "interface_energy_J_per_m2": 1.71, "rough_electron_barrier_at_the_opposite_face_eV": 2.47, "k_mesh": [4, 4, 1], "largest_force_eV_per_angstrom": 0.077, "relaxation_settled": true, "thickest_mixed_layer_angstrom": 0.0, "contact_atoms": 32, "contact_atoms_over_3.6_angstrom_from_the_semiconductors": 24, "structure_from_the_learned_potential": {"lattice_angstrom": [[6.212, 5.38, 0.0], [-7.765, 2.69, 0.0], [-1.517, -0.081, 38.238]], "species": ["Y", "Y", "Y", "Y", "Sb", "Sb", "Sb", "Sb", "Al", "Al", "Al", "Al", "Al", "Al", "Al", "N", "N", "N", "N", "N", "N", "N", "Al", "Al", "Al", "Al", "Al", "Al", "Al", "N", "N", "N", "N", "N", "N", "N", "Al", "Al", "Al", "Al", "Al", "Al", "Al", "N", "N", "N", "N", "N", "N", "N", "Al", "Al", "Al", "Al", "Al", "Al", "Al", "N", "N", "N", "N", "N", "N", "N", "Al", "Al", "Al", "Al", "Al", "Al", "Al", "N", "N", "N", "N", "N", "N", "N", "Al", "Al", "Al", "Al", "Al", "Al", "Al", "N", "N", "N", "N", "N", "N", "N", "Al", "Al", "Al", "Al", "Al", "Al", "Al", "N", "N", "N", "N", "N", "N", "N", "Al", "Al", "Al", "Al", "Al", "Al", "Al", "N", "N", "N", "N", "N", "N", "N", "Al", "Al", "Al", "Al", "Al", "Al", "Al", "N", "N", "N", "N", "N", "N", "N", "Y", "Y", "Y", "Y", "Sb", "Sb", "Sb", "Sb", "Y", "Y", "Y", "Y", "Sb", "Sb", "Sb", "Sb", "Y", "Y", "Y", "Y", "Sb", "Sb", "Sb", "Sb"], "cartesian_positions_angstrom": [[-1.56, 6.272, -14.654], [2.362, 4.95, -14.57], [-4.663, 3.532, -14.561], [-0.828, 2.255, -14.563], [1.542, 2.685, -12.834], [4.675, 5.3, -12.628], [0.695, 6.721, -12.629], [-2.299, 4.089, -12.627], [6.156, 5.379, -10.271], [-3.076, 5.332, -10.268], [0.029, 5.429, -10.265], [-4.693, 2.632, -10.25], [3.175, 5.378, -10.245], [-1.584, 2.749, -10.246], [1.555, 2.691, -10.238], [-6.242, 3.562, -9.704], [3.143, 3.572, -9.702], [-0.004, 3.625, -9.703], [-1.553, 6.277, -9.68], [-1.543, 0.969, -9.62], [-3.172, 3.558, -9.62], [1.612, 6.233, -9.619], [-6.22, 3.576, -7.757], [-0.004, 3.6, -7.755], [3.119, 3.583, -7.755], [-1.553, 6.277, -7.744], [-1.549, 0.918, -7.716], [-3.126, 3.578, -7.716], [1.571, 6.263, -7.716], [1.553, 2.689, -7.211], [-3.103, 5.378, -7.181], [0.0, 5.382, -7.181], [-0.001, -0.001, -7.181], [3.123, 5.368, -7.167], [-4.676, 2.681, -7.166], [-1.551, 2.709, -7.168], [-4.664, 2.689, -5.255], [-3.105, 5.38, -5.262], [-1.55, 2.696, -5.255], [0.0, 5.379, -5.262], [0.002, -0.001, -5.262], [1.554, 2.689, -5.276], [3.111, 5.374, -5.255], [-6.215, 3.59, -4.691], [3.104, 3.581, -4.691], [-3.108, 3.586, -4.69], [-1.553, 6.275, -4.69], [-1.551, 0.898, -4.69], [0.005, 3.586, -4.691], [1.554, 6.273, -4.69], [-6.212, 3.586, -2.781], [3.106, 3.586, -2.781], [-3.106, 3.586, -2.781], [-1.553, 6.276, -2.781], [-1.553, 0.897, -2.781], [0.0, 3.586, -2.781], [1.553, 6.276, -2.781], [-4.659, 2.69, -2.193], [-3.106, 5.38, -2.193], [-1.553, 2.69, -2.193], [0.0, 5.38, -2.193], [0.0, 0.0, -2.193], [1.553, 2.69, -2.193], [3.106, 5.38, -2.193], [-4.659, 2.69, -0.294], [-3.106, 5.38, -0.294], [-1.553, 2.69, -0.294], [0.0, 5.38, -0.294], [0.0, 0.0, -0.294], [1.553, 2.69, -0.294], [3.106, 5.38, -0.294], [-6.212, 3.586, 0.294], [3.106, 3.586, 0.294], [-3.106, 3.586, 0.294], [-1.553, 6.276, 0.294], [-1.553, 0.897, 0.294], [0.0, 3.586, 0.294], [1.553, 6.276, 0.294], [-6.212, 3.586, 2.193], [3.106, 3.586, 2.193], [-3.106, 3.586, 2.193], [-1.553, 6.276, 2.193], [-1.553, 0.897, 2.193], [0.0, 3.586, 2.193], [1.553, 6.276, 2.193], [-4.659, 2.69, 2.781], [-3.106, 5.38, 2.781], [-1.553, 2.69, 2.781], [0.0, 5.38, 2.781], [0.0, 0.0, 2.781], [1.553, 2.69, 2.781], [3.106, 5.38, 2.781], [-4.662, 2.688, 4.672], [-3.108, 5.379, 4.672], [-1.55, 2.688, 4.673], [0.002, 5.382, 4.672], [0.002, 0.003, 4.673], [1.556, 2.687, 4.672], [3.107, 5.38, 4.668], [-6.211, 3.585, 5.297], [3.104, 3.591, 5.282], [-3.108, 3.581, 5.271], [-1.556, 6.279, 5.274], [-1.556, 0.893, 5.285], [0.006, 3.588, 5.275], [1.558, 6.275, 5.286], [-3.111, 3.566, 7.147], [-1.567, 6.291, 7.151], [0.022, 3.595, 7.153], [3.099, 3.591, 7.164], [1.56, 6.277, 7.169], [-1.555, 0.89, 7.168], [-6.211, 3.584, 7.194], [-3.117, 5.36, 7.744], [-1.532, 2.694, 7.745], [-0.011, 5.4, 7.756], [6.199, 5.383, 7.798], [1.564, 2.696, 7.8], [-4.653, 2.675, 7.803], [3.105, 5.377, 7.826], [-3.123, 5.285, 9.59], [-1.461, 2.734, 9.593], [-0.077, 5.445, 9.608], [1.58, 2.694, 9.692], [-0.033, 0.012, 9.692], [-4.65, 2.658, 9.695], [3.113, 5.376, 9.718], [-6.213, 3.576, 10.275], [0.045, 3.66, 10.29], [-1.646, 6.273, 10.296], [-3.058, 3.521, 10.307], [-1.561, 0.947, 10.379], [3.138, 3.57, 10.414], [1.53, 6.249, 10.42], [0.971, 4.737, 12.138], [-2.482, 2.137, 12.149], [-3.05, 6.332, 12.183], [-6.188, 3.474, 12.5], [-0.082, 2.606, 14.098], [-0.689, 6.518, 14.123], [-3.816, 4.046, 14.137], [3.152, 5.307, 14.145], [-4.618, 1.735, 16.046], [-0.713, 0.338, 16.042], [-1.522, 4.386, 16.116], [2.317, 3.053, 16.047], [-2.302, 2.127, 17.937], [-6.176, 3.497, 17.939], [0.82, 4.865, 17.94], [-3.097, 6.197, 17.927], [-0.764, 6.635, 19.849], [3.14, 5.281, 19.871], [-3.839, 3.954, 19.848], [0.03, 2.607, 19.827], [-4.636, 1.71, 21.713], [-0.746, 0.386, 21.73], [-1.505, 4.384, 21.73], [2.338, 3.031, 21.729]]}, "structure_relaxed_in_r2scan": {"lattice_angstrom": [[6.212, 5.38, 0.0], [-7.765, 2.69, 0.0], [-1.537, -0.09, 38.199]], "species": ["Y", "Y", "Y", "Y", "Sb", "Sb", "Sb", "Sb", "Al", "Al", "Al", "Al", "Al", "Al", "Al", "N", "N", "N", "N", "N", "N", "N", "Al", "Al", "Al", "Al", "Al", "Al", "Al", "N", "N", "N", "N", "N", "N", "N", "Al", "Al", "Al", "Al", "Al", "Al", "Al", "N", "N", "N", "N", "N", "N", "N", "Al", "Al", "Al", "Al", "Al", "Al", "Al", "N", "N", "N", "N", "N", "N", "N", "Al", "Al", "Al", "Al", "Al", "Al", "Al", "N", "N", "N", "N", "N", "N", "N", "Al", "Al", "Al", "Al", "Al", "Al", "Al", "N", "N", "N", "N", "N", "N", "N", "Al", "Al", "Al", "Al", "Al", "Al", "Al", "N", "N", "N", "N", "N", "N", "N", "Al", "Al", "Al", "Al", "Al", "Al", "Al", "N", "N", "N", "N", "N", "N", "N", "Al", "Al", "Al", "Al", "Al", "Al", "Al", "N", "N", "N", "N", "N", "N", "N", "Y", "Y", "Y", "Y", "Sb", "Sb", "Sb", "Sb", "Y", "Y", "Y", "Y", "Sb", "Sb", "Sb", "Sb", "Y", "Y", "Y", "Y", "Sb", "Sb", "Sb", "Sb"], "cartesian_positions_angstrom": [[-1.544, 6.276, -14.655], [2.374, 4.945, -14.559], [-4.653, 3.548, -14.539], [-0.81, 2.27, -14.555], [1.549, 2.691, -12.827], [4.693, 5.321, -12.614], [0.706, 6.721, -12.626], [-2.284, 4.102, -12.624], [6.152, 5.379, -10.297], [-3.077, 5.327, -10.297], [0.024, 5.434, -10.298], [-4.696, 2.633, -10.28], [3.174, 5.371, -10.274], [-1.581, 2.756, -10.27], [1.552, 2.69, -10.249], [-6.243, 3.561, -9.708], [3.141, 3.568, -9.704], [-0.003, 3.629, -9.703], [-1.557, 6.277, -9.681], [-1.548, 0.974, -9.628], [-3.174, 3.553, -9.625], [1.614, 6.233, -9.629], [-6.222, 3.572, -7.784], [-0.006, 3.602, -7.782], [3.121, 3.583, -7.782], [-1.554, 6.276, -7.773], [-1.552, 0.919, -7.743], [-3.127, 3.576, -7.742], [1.571, 6.263, -7.745], [1.552, 2.688, -7.203], [-3.104, 5.376, -7.171], [0.001, 5.384, -7.172], [-0.005, -0.001, -7.172], [3.121, 5.368, -7.159], [-4.677, 2.681, -7.158], [-1.552, 2.709, -7.158], [-4.666, 2.688, -5.266], [-3.106, 5.38, -5.273], [-1.551, 2.696, -5.265], [-0.001, 5.38, -5.273], [-0.0, -0.0, -5.273], [1.552, 2.689, -5.287], [3.109, 5.374, -5.266], [-6.215, 3.59, -4.68], [3.104, 3.581, -4.68], [-3.109, 3.586, -4.678], [-1.553, 6.276, -4.679], [-1.552, 0.898, -4.678], [0.005, 3.588, -4.68], [1.554, 6.274, -4.678], [-6.212, 3.586, -2.781], [3.106, 3.586, -2.781], [-3.106, 3.586, -2.781], [-1.553, 6.276, -2.781], [-1.553, 0.897, -2.781], [0.0, 3.586, -2.781], [1.553, 6.276, -2.781], [-4.659, 2.69, -2.193], [-3.106, 5.38, -2.193], [-1.553, 2.69, -2.193], [0.0, 5.38, -2.193], [0.0, 0.0, -2.193], [1.553, 2.69, -2.193], [3.106, 5.38, -2.193], [-4.659, 2.69, -0.294], [-3.106, 5.38, -0.294], [-1.553, 2.69, -0.294], [0.0, 5.38, -0.294], [0.0, 0.0, -0.294], [1.553, 2.69, -0.294], [3.106, 5.38, -0.294], [-6.212, 3.586, 0.294], [3.106, 3.586, 0.294], [-3.106, 3.586, 0.294], [-1.553, 6.276, 0.294], [-1.553, 0.897, 0.294], [0.0, 3.586, 0.294], [1.553, 6.276, 0.294], [-6.212, 3.586, 2.193], [3.106, 3.586, 2.193], [-3.106, 3.586, 2.193], [-1.553, 6.276, 2.193], [-1.553, 0.897, 2.193], [0.0, 3.586, 2.193], [1.553, 6.276, 2.193], [-4.659, 2.69, 2.781], [-3.106, 5.38, 2.781], [-1.553, 2.69, 2.781], [0.0, 5.38, 2.781], [0.0, 0.0, 2.781], [1.553, 2.69, 2.781], [3.106, 5.38, 2.781], [-4.662, 2.689, 4.68], [-3.108, 5.379, 4.68], [-1.55, 2.689, 4.681], [0.001, 5.382, 4.68], [0.001, 0.003, 4.682], [1.555, 2.687, 4.681], [3.106, 5.38, 4.675], [-6.211, 3.586, 5.288], [3.104, 3.591, 5.274], [-3.107, 3.582, 5.266], [-1.556, 6.279, 5.268], [-1.556, 0.894, 5.276], [0.006, 3.589, 5.269], [1.557, 6.275, 5.276], [-3.11, 3.568, 7.159], [-1.566, 6.289, 7.163], [0.02, 3.595, 7.165], [3.098, 3.592, 7.172], [1.561, 6.277, 7.175], [-1.555, 0.891, 7.176], [-6.212, 3.585, 7.203], [-3.118, 5.364, 7.728], [-1.534, 2.693, 7.726], [-0.008, 5.4, 7.738], [6.2, 5.382, 7.775], [1.563, 2.697, 7.781], [-4.653, 2.676, 7.778], [3.106, 5.377, 7.802], [-3.124, 5.29, 9.597], [-1.468, 2.732, 9.598], [-0.073, 5.443, 9.615], [1.571, 2.7, 9.701], [-0.034, 0.006, 9.694], [-4.644, 2.658, 9.695], [3.113, 5.374, 9.726], [-6.211, 3.576, 10.231], [0.035, 3.661, 10.256], [-1.641, 6.271, 10.259], [-3.059, 3.524, 10.265], [-1.557, 0.947, 10.33], [3.137, 3.568, 10.367], [1.531, 6.25, 10.368], [0.936, 4.76, 12.174], [-2.447, 2.138, 12.182], [-3.063, 6.3, 12.211], [-6.185, 3.478, 12.481], [-0.06, 2.599, 14.083], [-0.695, 6.542, 14.102], [-3.816, 4.03, 14.11], [3.15, 5.303, 14.124], [-4.614, 1.734, 16.038], [-0.719, 0.331, 16.035], [-1.522, 4.386, 16.087], [2.322, 3.059, 16.039], [-2.3, 2.128, 17.91], [-6.178, 3.498, 17.911], [0.814, 4.865, 17.913], [-3.098, 6.19, 17.907], [-0.759, 6.646, 19.816], [3.138, 5.28, 19.838], [-3.838, 3.943, 19.815], [0.034, 2.608, 19.794], [-4.644, 1.707, 21.709], [-0.751, 0.388, 21.713], [-1.511, 4.386, 21.702], [2.332, 3.025, 21.707]]}}], "notes_on_the_results": {"notes": ["the search could add or remove atoms at the chemical potentials given, as if from a reservoir, and the interface energy includes what that gained; had the two crystals been their only source, with pure elements left over, the same cells would give 1.74 J/m², or less if those elements reacted in turn"]}, "run_times": ["structure search with the learned potential PET-MAD, 2 runs (158 to 195 atoms): 827 to 985 s each on 16 vCPUs (AMD EPYC).", "r²SCAN relaxation in our DFT code, 2 runs (158 to 195 atoms): 307 to 360 s each on 16 vCPUs (Intel Xeon).", "r²SCAN single point in our DFT code (195 atoms): 973 s on 16 vCPUs (Intel Xeon).", "r²SCAN single point in our DFT code (158 atoms): 140 s on 16 vCPUs (Intel Xeon)."]}